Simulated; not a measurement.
{"formula": "Sn4Se3S", "space_group": "Pmn2_1", "property": "Mössbauer parameters", "of": {"nucleus": "119Sn"}, "method": {"name": "r²SCAN+rVV10", "program": "dft", "known_error": "In our tests its isomer shifts missed 27 measured ones by 0.12 mm/s on average, and its splittings were typically a quarter off, and too large for tin(II)."}, "notes": ["The parameters are for atoms at rest. Velocities are for the γ ray of 23.87 keV. The splitting has the sign of eQVzz, for the excited level's tabulated quadrupole moment Q of −132 mb (Stone, IAEA, INDC(NDS)-0833, 2021). A site's number counts its element's sites in the structure's order.", "The isomer shift is against CaSnO₃ or SnO₂, from the density at the nucleus by a straight line that is fitted to the measured shifts of 27 sites. How well it ranks similar crystals hasn't been tested.", "Spin–orbit coupling is left out, which can move the gradients at and beside Sn. In our tests it moved some heavy elements' by next to nothing, and Bi's in Bi₂Se₃ by over half.", "Where the asymmetry is near 1, the signs and Vzz's axis say little."], "caution": "The crystal's structure or ground state is in some doubt; see the notes after the results.", "values": {"sites": {"Sn1": {"isomer_shift_mm_per_s": 3.56, "quadrupole_splitting_mm_per_s": 0.42, "Vzz_1e21_V_per_m2": -4.97, "asymmetry": 0.26, "Vzz_axis": "at 29° to its shortest bond (to S)"}, "Sn2": {"isomer_shift_mm_per_s": 3.61, "quadrupole_splitting_mm_per_s": 0.43, "Vzz_1e21_V_per_m2": -5.22, "asymmetry": 0.17, "Vzz_axis": "at 62° to its shortest bond (to S)"}, "Sn3": {"isomer_shift_mm_per_s": 3.66, "quadrupole_splitting_mm_per_s": -0.41, "Vzz_1e21_V_per_m2": 4.5, "asymmetry": 0.81, "Vzz_axis": "along a (along its bonds to S and Se)"}}, "mean_isomer_shift_mm_per_s": 3.62}, "structure": {"cell": {"a": 11.904, "b": 6.055, "c": 6.002}, "sites": [["Sn", "2a", 0, 0.2354, 0], ["Sn", "2a", 0, 0.7714, 0.4816], ["Sn", "4b", 0.2455, 0.7644, 0.0001], ["Se", "2a", 0, 0.2334, 0.5262], ["Se", "4b", 0.2495, 0.7683, 0.5235], ["S", "2a", 0, 0.7989, 0.0332]], "relaxed_in": "r²SCAN+rVV10", "starting_structure": "a calculated one from the Alexandria database"}, "ground_state": {"method": "r²SCAN+rVV10", "program": "dft", "energy_above_hull_meV_per_atom": 56, "magnetic_order": "none"}, "notes_on_the_results": {"notes": ["By Löwdin's projections, Sn1's valence shell holds 1.86 s and 1.76 p electrons, of which the p orbital along the axis of Vzz holds 0.61 electrons, and the two across it 0.57 each on average; Sn2's valence shell holds 1.87 s and 1.74 p electrons, of which the p orbital along the axis of Vzz holds 0.62 electrons, and the two across it 0.56 each on average; Sn3's valence shell holds 1.88 s and 1.74 p electrons, of which the p orbital along the axis of Vzz holds 0.55 electrons, and the two across it 0.59 each on average. These counts move charge from anions to cations, so they compare only between sites with like neighbours, and to about 0.03 electron. In our tests an imbalance of under 0.2 electron followed the gradient poorly. In a few test crystals an s electron was worth about +3.6 mm/s of shift, and a p electron −0.4.", "The remaining notes are on the crystal's structure and ground state.", "Another structure of this formula, one from OQMD in space group Pm, lies 53 meV per atom below the crystal.", "In r²SCAN+rVV10, a gap as narrow as this crystal's is often half the real one, or less."]}, "run_times": {"this_property": ["r²SCAN+rVV10 single point with electric field gradients (16 atoms, 100 k-points): 17 s on 16 vCPUs (AMD EPYC).", "r²SCAN+rVV10 single point (16 atoms, 100 k-points): 23 s on 16 vCPUs (AMD EPYC).", "Together these used 11 vCPU-minutes."]}}